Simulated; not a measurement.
{"formula": "CaLaY2S4", "space_group": "P2/m", "property": "electric field gradients and quadrupole couplings", "method": {"name": "r²SCAN", "program": "dft", "known_error": "In our tests on 74 crystals, 83 quadrupole couplings of various elements lay typically 10% from the measured ones, and within 25% four times in five, though small ones can be far off."}, "notes": ["The gradients are for atoms at rest. Vzz is the tensor's principal value of largest size. A coupling is the size of eQVzz/h, for the isotope's tabulated quadrupole moment Q (Stone, IAEA, INDC(NDS)-0833, 2021). A site's number counts its element's sites in the structure's order."], "structure": {"cell": {"a": 6.941, "b": 3.975, "c": 6.945, "beta": 109.2}, "sites": [["Ca", "1a", 0, 0, 0], ["La", "1e", 0.5, 0.5, 0], ["Y", "1f", 0, 0.5, 0.5], ["Y", "1g", 0.5, 0, 0.5], ["S", "2m", 0.2376, 0, 0.7356], ["S", "2n", 0.2468, 0.5, 0.2599]], "relaxed_in": "r²SCAN", "starting_structure": "a calculated one from the Alexandria database"}, "values": {"sites": {"Ca": {"Vzz_1e21_V_per_m2": -0.28, "asymmetry": 0.17, "isotope": "43Ca", "quadrupole_coupling_size_MHz": 0.277, "highest_NQR_line_MHz": 0.059}, "La": {"Vzz_1e21_V_per_m2": -1.56, "asymmetry": 0.44, "Vzz_axis": "at 45° to its shortest bond (to S)", "isotope": "139La", "quadrupole_coupling_size_MHz": 7.75, "highest_NQR_line_MHz": 1.63}, "Y1": {"Vzz_1e21_V_per_m2": -0.5, "asymmetry": 0.41}, "Y2": {"Vzz_1e21_V_per_m2": -0.54, "asymmetry": 0.48}, "S1": {"Vzz_1e21_V_per_m2": 1.35, "asymmetry": 0.18, "isotope": "33S", "quadrupole_coupling_size_MHz": 2.27, "highest_NQR_line_MHz": 1.14}, "S2": {"Vzz_1e21_V_per_m2": -1.25, "asymmetry": 0.22, "isotope": "33S", "quadrupole_coupling_size_MHz": 2.1, "highest_NQR_line_MHz": 1.06}}}, "ground_state": {"method": "r²SCAN", "program": "dft", "energy_above_hull_meV_per_atom": 24, "magnetic_order": "none"}, "notes_on_the_results": {"notes": ["At Ca, Y1, Y2, S1 and S2, a coarser mesh of k-points may change the gradient by up to a quarter, or by 0.04 × 10²¹ V/m² where it is small."]}, "run_times": {"this_property": ["r²SCAN single point with electric field gradients, 2 runs (8 atoms): 11 s (1,008 k-points) and 18 s (2,200 k-points) on 16 vCPUs (AMD EPYC)."]}}